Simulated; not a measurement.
{"step": "Rh(C2H4)2(acac)* + H* → Rh(C2H4)2* + Hacac*", "covered_by": "H*, 16 in the cell, or 10.2 a nm²", "abbreviations": {"Hacac": "acetylacetone (enol), C5H8O2", "acac": "acetylacetonate, C5H7O2"}, "face": "Rh(111)", "about": "Part of a network of reactions for the thermal atomic layer deposition of Rh on itself. The slab was cut from the crystal at rev-vdW-DF2's lattice (a = 3.811 Å), and is 6.6 Å thick, with its lowest 50% of atoms held. In rev-vdW-DF2's tests of this slab with Cl, CO and an adatom, a finer k-mesh than the energies' moved an energy of adsorption by up to 0.01 eV (0.6%), a wider cell (where the site was the same) by 0.04 eV (2.1%), and more held layers by 0.06 eV (3.0%), where the percentages are of those energies' mean size. The clean slab has no moment in rev-vdW-DF2, but r²SCAN+rVV10 has a magnetic state that is 3 meV an atom lower, which isn't used.", "method": "Plane-wave PAW DFT in our DFT code. rev-vdW-DF2 made the structures and vibrations, from starts that learned potentials proposed, and r²SCAN+rVV10, optB88-vdW and RPBE are single points on those structures. optB88-vdW is close kin to rev-vdW-DF2, so their agreement shows little. RPBE has no dispersion, so it binds large fragments too weakly, to the slab and to each other. A star marks what is adsorbed. Energies are electronic, with no zero-point energy unless they say so. PET-MAD ran with D3 dispersion. The slab is Rh100, with its lowest 50 atoms held, in a cell of 1.57 nm² by 25 Å, with a dipole correction. Its k-mesh is 2×2 shifted for structures and 3×3 for energies, which are extrapolated from a Gaussian smearing of 0.2 eV. Each energy had a search for lower electronic states. rev-vdW-DF2's also tested for a magnet, and the other methods have spin only where it found one. In a bond or a structure the slab's atoms are marked (s) and the layer's (l), and z is from the slab's highest atom under the layer alone. Atoms count as bonded within 1.22 times the sum of their covalent radii plus 0.1 Å, and hollows of different stacking aren't told apart. Wavenumbers are with the slab held still, so by the reduced mass the stretch of a bond to one of its atoms is too low, by up to about half where that atom is much the lighter. The layer is held still too, so the stretch of a heavy atom's bond to one of its light atoms can be several times too low. The layer's copies are spectators, and whatever the equation names is added to them. Every structure has that same count, which stay whole on the slab but are arranged anew, and its energy is taken against the layer alone, as its own search arranged it, which needn't be the lowest way. What is added can squeeze the spectators into the rest of a small cell, which can cost more than on a wide face at this coverage. Only a metal atom that is added, bare or in a complex, may bond to spectators, and not if one of its ligands is their like. Any other bond to one counts as another species, and so as another step. Whether such a layer would form, or last at a process's temperature, isn't tested here. Each reactant and product is at its lowest found, in a cell of its own with the whole layer. But Rh(C2H4)2(acac)* was sought by landing the free molecule, so a lower form may lie behind a barrier. A path may pass through such a form, and the values still count from the given one.", "the_layer_alone_in_rev-vdW-DF2": {"copies_by_their_bonds": {"H to 3 Rh": 16}}, "search": "The learned potential PET-MAD began 64 scans, and refined the lowest. DFT tried 1 of its lowest paths, and a lower one may exist. Moves between sites, of the spectators too, are taken to be faster than the step.", "known_errors": ["Against 15 barriers of small molecules on Ru, Rh, Ir and NiAl, derived from measurements (three are those of functionals that match molecular beams, one of them RPBE), the mean absolute error was 0.41 eV (46% of the mean size) in rev-vdW-DF2, 0.50 (55%) in r²SCAN+rVV10, 0.35 (39%) in optB88-vdW and 0.16 (18%) in RPBE. On average rev-vdW-DF2 put the 7 from the gas 0.56 eV (77%) too low, the 5 splittings on the surface 0.29 eV (31%) too low and the 3 recombinations 0.28 eV (22%) too high. In rev-vdW-DF2, 29 differences between them of over 0.2 eV (0.87 on average) were 58% off, and 86% had the right sign. So rev-vdW-DF2 missed our pass mark (0.2 eV and 25%, with differences under 50% off and 85% right in sign). RPBE met it. Trends between faces are barely tested. No measured case had a halogen, a precursor or a large ligand, or was on Mo or a silicide.", "In all 26 whole reactions that were checked against tabulated enthalpies (of metal halides, carbonyls and RuO₄), all four methods put the way from the gaseous precursor to the film too far uphill, by a mean 1.6 to 1.9 eV a molecule (47% to 57% of the mean size). Their spread doesn't show this error, and how it's shared among the steps is unknown.", "That check is of clean faces. Among spectators only two values were checked, water's binding among O on Ru and CO's barrier to burning among O on Rh (with 0.44 of a layer, against the measured 0.5), and the mean absolute error was 0.18 eV (20% of the mean size) in rev-vdW-DF2, 0.33 (37%) in r²SCAN+rVV10, 0.18 (21%) in optB88-vdW and 0.27 (30%) in RPBE. These are too few for a pass.", "A lower arrangement may exist. A fragment that is no step's reactant has seldom had such a start.", "Of 161 random states and tops on covered faces, a search twice as long from another seed found one lower by over 0.1 eV for 29 (18%), by 1.12 eV at most, and only a higher one for 25. It found one for 1 of the 2 that had none.", "In 14 random cases with no spin in the narrower cells, VASP's r²SCAN+rVV10 gave the saddles' heights over their two ends within 0.008 eV of this program's on average (1.0% of their mean size), and 0.04 eV at worst."], "outcome": "On the lowest proposed path DFT couldn't converge this step's saddle, so the barrier is only an estimate, which may be too high or too low. The top is no stationary point: DFT relaxed it with its reacting coordinates held where PET-MAD's path was highest, and with springs on any other bond within the adsorbate that was about to part. ", "in_rev-vdW-DF2": {"apart": {"Rh(C2H4)2(acac)*": "Rh to 2 Rh; C to 1 Rh (×3); O to 1 Rh (×2)", "H*": "H to 3 Rh"}, "at_the_top": {"bonds_to_the_slab_Å": {"Rh1–Rh(s)": [2.55, 2.65, 2.93], "O19–Rh(s)": [2.13], "C20–Rh(s)": [2.18], "C22–Rh(s)": [2.49], "O27–Rh(s)": [2.21], "H28–Rh(s)": [1.84]}, "own_bonds_Å": {"Rh1–C2": 2.18, "Rh1–C5": 2.18, "C2–C5": 1.4, "Rh1–C8": 2.17, "Rh1–C11": 2.18, "C8–C11": 1.4, "C14–C18": 1.5, "C18–O19": 1.26, "C18–C20": 1.46, "C20–C22": 1.44, "C22–C23": 1.51, "C22–O27": 1.34}, "bader_charge_e": -0.02, "bader_charges_e": {"Rh1": 0.32, "C2": -0.1, "C5": -0.08, "C8": -0.1, "C11": -0.08, "C14": 0.0, "C18": 0.83, "O19": -1.08, "C20": -0.1, "C22": 0.58, "C23": 0.01, "O27": -1.02}, "work_function_eV": {"the_layer_alone": 5.46, "with_it": 4.39}, "wavenumbers_cm-1": "1174i 4 58 63 73 86 105 119 131 133 139 145 150 182 189 193 216 234 242 250 290 340 347 375 404 421 444 446 503 550 613 630 641 795 802 814 839 875 888 895 898 907 926 934 941 947 958 976 983 999 1150 1175 1184 1189 1212 1226 1294 1331 1342 1381 1396 1408 1411 1414 1417 1418 1481 1487 1498 2886 2927 2930 2998 2999 3020 3028 3029 3034 3044 3050 3087 3108 3110 3131", "to_the_nearest_spectators_Å": ["Rh1–H(l) 1.72", "H12–H(l) 2.20", "H28–H(l) 2.27"]}}, "notes": ["Some of the clean face's values are from a cell of another width.", "The clean face's top is no saddle."], "doubts": ["Some of these results are doubtful; see the notes after them."], "notes_on_the_results": {"doubts": ["On PET-MAD 12 of 112 starts of Rh(C2H4)2(acac)* on the clean face broke up, so it may split as it lands. Its state is only the lowest that stayed whole."]}, "run_times": ["a search for a fragment's layers with the learned potential PET-MAD (137 atoms): 1,607 s on 16 vCPUs (AMD EPYC).", "anneals by molecular dynamics, and relaxations with a learned potential, and not DFT (116 atoms): 69 s on one shared H100.", "relaxations with a learned potential, and not DFT (116 atoms): 1 s on one shared H100.", "rev-vdW-DF2 relaxation of a slab in our DFT code, 4 runs (116 atoms): 57 to 90 s each on 16 vCPUs (AMD EPYC).", "rev-vdW-DF2 single point on a slab in our DFT code, with a search for lower electronic states, 4 runs (116 to 144 atoms): 55 to 4,085 s each on 16 vCPUs (AMD EPYC, Intel Xeon).", "a search for a fragment's poses with the learned potential PET-MAD (127 atoms): 2,050 s on 16 vCPUs (AMD EPYC).", "a search for a step's saddles with the learned potential PET-MAD, 2 runs (128 to 144 atoms): 8,530 to 8,827 s each on 16 vCPUs (AMD EPYC, Intel Xeon).", "a search for a fragment's poses among spectators with the learned potential PET-MAD (143 atoms): 2,295 s on 16 vCPUs (Intel Xeon).", "rev-vdW-DF2 search for a saddle and its ends in our DFT code, with the learned potential PET-MAD choosing the steps (144 atoms): 8,764 s on 16 vCPUs (AMD EPYC).", "r²SCAN+rVV10 single point on a slab in our DFT code, with a search for lower electronic states, 2 runs (116 to 144 atoms): 367 to 567 s each on 16 vCPUs (AMD EPYC, Intel Xeon).", "optB88-vdW single point on a slab in our DFT code, with a search for lower electronic states, 2 runs (116 to 144 atoms): 78 to 140 s each on 16 vCPUs (AMD EPYC).", "RPBE single point on a slab in our DFT code, with a search for lower electronic states, 2 runs (116 to 144 atoms): 70 to 110 s each on 16 vCPUs (AMD EPYC).", "rev-vdW-DF2 force constants of an adsorbate by finite differences in our DFT code, 5 runs (144 atoms): 1,300 to 2,817 s each on 16 vCPUs (AMD EPYC, Intel Xeon)."]}